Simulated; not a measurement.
{"material": "LaNi₃ on ZnO(0001)", "family": "contacts to zinc oxide and gallium oxide", "design": {"semiconductor": "ZnO", "face": "(0001)", "contact": "LaNi3"}, "name": "LaNi₃ on ZnO(0001)", "semiconductor": "ZnO", "semiconductor_face": "(0001)", "contact": "LaNi3", "contact_structure": "relaxed from COD 1539220", "contact_space_group": "R-3m", "spin": "none, so any magnetic order is left out", "terminating_element": null, "segregated_element": null, "method": "Periodic cells of alternating semiconductor and contact, each with two interfaces and its own orientation of the contact, which takes the strain. The learned potential PET-MAD chose each cell's endings and arrangement. Our DFT code then relaxed all but the semiconductor's middle in r²SCAN (PAW, 480 eV). A barrier joins r²SCAN's Fermi level to the bulk's HSE06 band edges through the electrostatic potential in that middle, with spin–orbit coupling in the valence edge. It is the named face's, and the interface energy is the mean of that face's and the opposite one's. The interface energy is against the bulk semiconductor and the strained contact, whose strain energy is the learned potential's, at the chemical potentials given, which are in the middle of any range that is left free, and against the pure element for any added atoms. That with no reservoir has each cell at the potentials that favour it least, of those that the two crystals allow. A relaxation has settled once its forces are under 0.12 eV/Å and the next step promises under 0.03 eV, or once they are under 0.35 eV/Å and two steps have gained under 0.03 eV.", "check_against_measurements": {"summary": "This method failed its comparison with measurements on such contacts. Against published electron barriers of 28 contacts on ZnO and β-Ga₂O₃, it was 0.57 eV off (root mean square), and 0.28 eV too low on average. The difference between two contacts was 0.75 eV off, which is worse than the 0.25 eV of predicting none, as it makes barriers vary with the metal far more than measured ones do. Compounds and interface energies are unchecked. That comparison came before the search was made to favour stoichiometric faces, and a rerun of most of its cases was still worse than predicting none. The calculated gaps of ZnO and β-Ga₂O₃ are only 2.50 and 4.19 eV, against a measured 3.35 (as quoted in Allen's thesis, University of Canterbury, 2008) and 4.88 (as quoted by Mock et al., Physical Review B 96, 245205, 2017), so hole barriers are probably too low. So these values are this method's, and aren't known to be a real contact's.", "properties": {}}, "notes": ["on this polar face the barrier is rough, as the potential's slope in the semiconductor's middle is followed in a straight line to the face", "every interface is clean and at 0 K; the search lets the outer 3 to 4 Å of each crystal mix, which for a reactive metal can take up most or all of the contact, as that may be only 11 Å thick", "the search is short and can miss the lowest arrangement, and the barriers have no image lowering or band bending", "the k-mesh is shifted to leave out the zone's centre, so states at a band's very edge aren't sampled; a negative barrier means that the Fermi level lies in the band, and its size is rough", "VASP supplied the band edges' small steps from the k-mesh to the true extrema, and the spin–orbit shift", "in choosing the cells, any more or less O than a stoichiometric face has was priced at whichever end of the semiconductor's range of chemical potentials favours it least", "the search could add or remove outer atoms, so the element that meets the contact needn't be the one that usually ends this face"], "caution": "Some of these results are doubtful; see the notes after them.", "electron_barrier_eV": -0.52, "hole_barrier_eV": 3.02, "hse06_band_gap_eV": 2.5, "interface_energy_J_per_m2": -3.24, "interface_energy_with_no_reservoir_J_per_m2": -1.2, "values_are": "means over the cells", "cells_without_a_result": 0, "barrier_standard_error_eV": 0.27, "barrier_standard_error_is": "from the 0.27 eV by which such a contact's cells usually scatter", "chemical_potentials_against_the_elements_eV": {"Zn": -1.64, "O": -1.64, "La": -0.52, "Ni": -0.17}, "cells": [{"contact_face": "(0001)", "contact_strains_percent": [-1.3, -1.3], "area_angstrom2": 63.6, "formula": "La24Ni54O63Zn55", "electron_barrier_eV": -0.52, "hole_barrier_eV": 3.02, "interface_energy_J_per_m2": -3.24, "rough_electron_barrier_at_the_opposite_face_eV": -0.06, "depth_of_the_deepest_atom_whose_bonding_differs_from_the_bulks_angstrom": 5.2, "k_mesh": [4, 4, 1], "largest_force_eV_per_angstrom": 0.085, "relaxation_settled": true, "thickest_mixed_layer_angstrom": 1.9, "contact_atoms": 78, "contact_atoms_over_3.6_angstrom_from_the_semiconductors": 62, "structure_from_the_learned_potential": {"lattice_angstrom": [[-1.619, 8.415, 0.0], [-6.478, -5.61, 0.0], [3.44, 0.21, 42.468]], "species": ["Ni", "Ni", "Ni", "Ni", "Ni", "Ni", "Ni", "Ni", "Ni", "La", "La", "La", "La", "O", "O", "O", "O", "O", "O", "O", "Zn", "Zn", "Zn", "Zn", "Zn", "Zn", "O", "O", "O", "O", "O", "O", "O", "Zn", "Zn", "Zn", "Zn", "Zn", "Zn", "Zn", "O", "O", "O", "O", "O", "O", "O", "Zn", "Zn", "Zn", "Zn", "Zn", "Zn", "Zn", "O", "O", "O", "O", "O", "O", "O", "Zn", "Zn", "Zn", "Zn", "Zn", "Zn", "Zn", "O", "O", "O", "O", "O", "O", "O", "Zn", "Zn", "Zn", "Zn", "Zn", "Zn", "Zn", "O", "O", "O", "O", "O", "O", "O", "Zn", "Zn", "Zn", "Zn", "Zn", "Zn", "Zn", "O", "O", "O", "O", "O", "O", "O", "Zn", "Zn", "Zn", "Zn", "Zn", "Zn", "Zn", "Zn", "Zn", "Zn", "Zn", "Zn", "Zn", "Zn", "O", "O", "O", "O", "O", "O", "La", "La", "La", "La", "O", "O", "O", "O", "O", "O", "O", "O", "La", "La", "La", "La", "Ni", "Ni", "Ni", "Ni", "Ni", "Ni", "Ni", "Ni", "Ni", "Ni", "Ni", "Ni", "Ni", "Ni", "Ni", "La", "La", "La", "Ni", "Ni", "Ni", "Ni", "Ni", "Ni", "Ni", "Ni", "Ni", "Ni", "Ni", "Ni", "La", "La", "La", "Ni", "Ni", "Ni", "La", "La", "La", "Ni", "Ni", "Ni", "Ni", "Ni", "Ni", "Ni", "Ni", "Ni", "Ni", "Ni", "Ni", "La", "La", "La", "Ni", "Ni", "Ni"], "cartesian_positions_angstrom": [[-5.993, 1.956, -14.654], [-3.506, 2.251, -14.65], [-5.001, 4.246, -14.648], [-6.831, -0.487, -14.624], [-0.97, 2.73, -14.625], [-5.069, -2.214, -14.618], [-2.664, -1.833, -14.463], [-1.897, 7.008, -14.462], [-1.839, 0.454, -14.462], [-2.628, 3.876, -12.756], [-5.224, -4.235, -12.747], [-5.034, 0.468, -12.726], [-1.616, -0.935, -11.179], [-4.863, 2.792, -11.081], [-6.189, -5.368, -10.881], [-3.173, 5.239, -10.878], [-3.584, 0.131, -10.874], [-6.502, 0.027, -10.795], [-4.822, -2.802, -10.792], [-1.621, 2.78, -10.793], [-4.877, 4.574, -10.105], [-3.299, 1.943, -10.103], [-6.393, 1.897, -10.091], [-4.959, -1.015, -9.991], [-6.491, -3.615, -9.979], [-1.501, 4.628, -9.974], [-1.617, -0.934, -8.427], [-4.856, 4.659, -8.171], [-3.249, 1.88, -8.17], [-6.465, 1.878, -8.161], [-4.858, -0.952, -8.083], [-6.49, -3.729, -8.075], [-1.602, 4.684, -8.071], [-3.163, -0.031, -7.58], [-3.251, 5.692, -7.577], [-0.067, -0.05, -7.572], [-4.856, 2.805, -7.462], [-4.839, -2.833, -7.448], [-1.651, 2.805, -7.442], [-6.457, 0.026, -7.442], [-4.852, -2.81, -5.505], [-6.474, 0.01, -5.501], [-3.225, -0.005, -5.603], [-4.858, 2.806, -5.521], [-0.014, -0.008, -5.597], [-1.629, 2.806, -5.5], [-3.241, 5.628, -5.6], [-6.48, -3.758, -4.899], [-1.636, 4.688, -4.899], [-4.839, -0.927, -4.899], [-6.498, 1.89, -4.892], [-1.622, -0.934, -4.899], [-3.246, 1.843, -4.892], [-4.832, 4.684, -4.893], [-6.478, -3.74, -2.929], [-1.619, 4.675, -2.929], [-4.858, -0.935, -2.929], [-6.478, 1.87, -2.929], [-1.619, -0.935, -2.929], [-3.239, 1.87, -2.929], [-4.858, 4.675, -2.929], [-4.858, -2.805, -2.296], [-6.478, 0.0, -2.296], [-3.239, 0.0, -2.296], [-4.858, 2.805, -2.296], [0.0, 0.0, -2.296], [-1.619, 2.805, -2.296], [-3.239, 5.61, -2.296], [-4.858, -2.805, -0.316], [-6.478, 0.0, -0.316], [-3.239, 0.0, -0.316], [-4.858, 2.805, -0.316], [0.0, 0.0, -0.316], [-1.619, 2.805, -0.316], [-3.239, 5.61, -0.316], [-6.478, -3.74, 0.316], [-1.619, 4.675, 0.316], [-4.858, -0.935, 0.316], [-6.478, 1.87, 0.316], [-1.619, -0.935, 0.316], [-3.239, 1.87, 0.316], [-4.858, 4.675, 0.316], [-6.478, -3.74, 2.296], [-1.619, 4.675, 2.296], [-4.858, -0.935, 2.296], [-6.478, 1.87, 2.296], [-1.619, -0.935, 2.296], [-3.239, 1.87, 2.296], [-4.858, 4.675, 2.296], [-4.858, -2.805, 2.929], [-6.478, 0.0, 2.929], [-3.239, 0.0, 2.929], [-4.858, 2.805, 2.929], [0.0, 0.0, 2.929], [-1.619, 2.805, 2.929], [-3.239, 5.61, 2.929], [-4.86, -2.775, 5.04], [-6.48, -0.02, 4.918], [-3.236, 0.002, 4.918], [-4.871, 2.808, 4.899], [0.006, -0.002, 4.941], [-1.635, 2.81, 4.913], [-3.251, 5.595, 4.973], [-6.522, -3.728, 5.485], [-1.615, 4.659, 5.541], [-4.851, -0.864, 5.544], [-6.431, 1.828, 5.587], [-1.64, -0.945, 5.488], [-3.236, 1.892, 5.658], [-4.857, 4.639, 5.544], [-7.781, 2.638, 7.492], [-4.706, 2.437, 7.737], [-3.132, 0.494, 7.813], [-3.234, 5.639, 8.014], [-4.914, -2.684, 7.719], [-1.856, 2.652, 8.031], [-6.608, 0.433, 7.9], [-4.885, -0.754, 7.774], [-4.912, 4.633, 7.711], [-1.596, -0.845, 7.601], [-1.607, 4.598, 7.575], [-6.461, -3.831, 7.636], [-7.38, 1.045, 9.624], [-0.797, 0.131, 10.477], [-4.749, -0.198, 10.497], [-5.172, 3.914, 10.503], [-1.7, 4.907, 10.99], [-1.237, 2.532, 11.392], [-4.228, -2.399, 11.282], [-2.789, -0.01, 11.538], [-4.825, 1.853, 11.563], [-7.031, 3.522, 11.624], [-3.581, 4.339, 12.165], [-6.308, -0.573, 12.246], [-2.175, 6.999, 12.301], [-5.928, -3.018, 12.914], [-2.939, 1.913, 12.952], [-2.692, -1.802, 13.28], [-6.503, 1.819, 13.39], [-0.827, 0.011, 13.838], [-4.33, 4.045, 13.882], [-5.446, -0.566, 13.92], [-6.255, -4.483, 15.647], [-2.196, 0.655, 15.661], [-5.524, 4.386, 15.739], [-3.914, 2.541, 15.709], [-3.022, 4.868, 15.701], [-5.347, -2.107, 15.728], [-7.032, -0.27, 15.716], [-4.537, 0.223, 15.776], [-2.196, 7.169, 15.799], [-5.238, -3.543, 17.68], [-1.918, 5.746, 17.68], [-3.47, 1.187, 17.688], [-1.387, 3.023, 17.339], [-2.995, -1.671, 17.48], [-6.26, 2.066, 17.494], [-4.089, 3.952, 17.706], [-5.708, -0.723, 17.716], [-0.864, 0.273, 17.706], [-5.435, -2.13, 19.654], [-2.201, 7.217, 19.625], [-3.822, 2.55, 19.657], [-6.251, -4.464, 19.67], [-3.011, 4.886, 19.656], [-4.615, 0.218, 19.642], [-5.453, 4.42, 19.642], [-7.06, -0.258, 19.658], [-2.2, 0.679, 19.673], [-1.391, 3.021, 20.984], [-3.008, -1.659, 21.018], [-6.252, 2.08, 21.012], [-5.167, -3.534, 21.794], [-1.927, 5.832, 21.789], [-3.559, 1.151, 21.794], [-4.085, 3.952, 22.549], [-5.71, -0.73, 22.546], [-0.857, 0.219, 22.556], [-6.509, -3.072, 23.934], [-3.267, 6.3, 23.933], [-4.918, 1.621, 23.936], [-4.093, -2.607, 23.936], [-7.321, 1.16, 23.936], [-2.493, 2.082, 23.936], [-6.517, 3.474, 23.939], [-1.656, 4.444, 23.932], [-3.296, -0.241, 23.937], [-1.392, 3.026, 25.858], [-3.003, -1.654, 25.875], [-6.251, 2.084, 25.97], [-4.066, 3.977, 26.032], [-5.706, -0.752, 26.028], [-0.882, 0.233, 26.042], [-5.132, -3.627, 25.927], [-1.864, 5.916, 25.928], [-3.668, 1.172, 25.927]]}, "structure_relaxed_in_r2scan": {"lattice_angstrom": [[-1.619, 8.415, 0.0], [-6.478, -5.61, 0.0], [3.444, 0.223, 42.611]], "species": ["Ni", "Ni", "Ni", "Ni", "Ni", "Ni", "Ni", "Ni", "Ni", "La", "La", "La", "La", "O", "O", "O", "O", "O", "O", "O", "Zn", "Zn", "Zn", "Zn", "Zn", "Zn", "O", "O", "O", "O", "O", "O", "O", "Zn", "Zn", "Zn", "Zn", "Zn", "Zn", "Zn", "O", "O", "O", "O", "O", "O", "O", "Zn", "Zn", "Zn", "Zn", "Zn", "Zn", "Zn", "O", "O", "O", "O", "O", "O", "O", "Zn", "Zn", "Zn", "Zn", "Zn", "Zn", "Zn", "O", "O", "O", "O", "O", "O", "O", "Zn", "Zn", "Zn", "Zn", "Zn", "Zn", "Zn", "O", "O", "O", "O", "O", "O", "O", "Zn", "Zn", "Zn", "Zn", "Zn", "Zn", "Zn", "O", "O", "O", "O", "O", "O", "O", "Zn", "Zn", "Zn", "Zn", "Zn", "Zn", "Zn", "Zn", "Zn", "Zn", "Zn", "Zn", "Zn", "Zn", "O", "O", "O", "O", "O", "O", "La", "La", "La", "La", "O", "O", "O", "O", "O", "O", "O", "O", "La", "La", "La", "La", "Ni", "Ni", "Ni", "Ni", "Ni", "Ni", "Ni", "Ni", "Ni", "Ni", "Ni", "Ni", "Ni", "Ni", "Ni", "La", "La", "La", "Ni", "Ni", "Ni", "Ni", "Ni", "Ni", "Ni", "Ni", "Ni", "Ni", "Ni", "Ni", "La", "La", "La", "Ni", "Ni", "Ni", "La", "La", "La", "Ni", "Ni", "Ni", "Ni", "Ni", "Ni", "Ni", "Ni", "Ni", "Ni", "Ni", "Ni", "La", "La", "La", "Ni", "Ni", "Ni"], "cartesian_positions_angstrom": [[-5.976, 1.943, -14.707], [-3.512, 2.26, -14.724], [-5.02, 4.232, -14.7], [-6.823, -0.49, -14.676], [-0.984, 2.74, -14.675], [-5.078, -2.235, -14.695], [-2.662, -1.844, -14.534], [-1.896, 7.018, -14.555], [-1.855, 0.451, -14.533], [-2.597, 3.815, -12.763], [-5.217, -4.161, -12.757], [-5.106, 0.387, -12.755], [-1.616, -0.934, -11.496], [-4.86, 2.799, -11.013], [-6.223, -5.386, -10.916], [-3.17, 5.28, -10.916], [-3.552, 0.106, -10.913], [-6.475, 0.023, -10.755], [-4.836, -2.82, -10.752], [-1.638, 2.797, -10.754], [-4.849, 4.6, -10.113], [-3.3, 1.903, -10.113], [-6.42, 1.909, -10.108], [-4.91, -1.014, -9.992], [-6.518, -3.655, -9.989], [-1.524, 4.67, -9.986], [-1.618, -0.937, -8.337], [-4.849, 4.657, -8.167], [-3.254, 1.87, -8.167], [-6.468, 1.882, -8.164], [-4.86, -0.952, -8.077], [-6.489, -3.732, -8.075], [-1.604, 4.679, -8.073], [-3.16, -0.034, -7.57], [-3.249, 5.692, -7.567], [-0.067, -0.052, -7.566], [-4.857, 2.803, -7.475], [-4.836, -2.836, -7.462], [-1.654, 2.8, -7.459], [-6.46, 0.03, -7.459], [-4.852, -2.813, -5.508], [-6.474, 0.008, -5.506], [-3.229, -0.004, -5.578], [-4.858, 2.804, -5.523], [-0.008, -0.007, -5.576], [-1.629, 2.803, -5.506], [-3.241, 5.62, -5.576], [-6.48, -3.756, -4.905], [-1.632, 4.685, -4.905], [-4.842, -0.93, -4.905], [-6.493, 1.886, -4.898], [-1.62, -0.935, -4.906], [-3.245, 1.848, -4.898], [-4.836, 4.68, -4.898], [-6.478, -3.74, -2.929], [-1.619, 4.675, -2.929], [-4.858, -0.935, -2.929], [-6.478, 1.87, -2.929], [-1.619, -0.935, -2.929], [-3.239, 1.87, -2.929], [-4.858, 4.675, -2.929], [-4.858, -2.805, -2.296], [-6.478, 0.0, -2.296], [-3.239, 0.0, -2.296], [-4.858, 2.805, -2.296], [0.0, 0.0, -2.296], [-1.619, 2.805, -2.296], [-3.239, 5.61, -2.296], [-4.858, -2.805, -0.316], [-6.478, 0.0, -0.316], [-3.239, 0.0, -0.316], [-4.858, 2.805, -0.316], [0.0, 0.0, -0.316], [-1.619, 2.805, -0.316], [-3.239, 5.61, -0.316], [-6.478, -3.74, 0.316], [-1.619, 4.675, 0.316], [-4.858, -0.935, 0.316], [-6.478, 1.87, 0.316], [-1.619, -0.935, 0.316], [-3.239, 1.87, 0.316], [-4.858, 4.675, 0.316], [-6.478, -3.74, 2.296], [-1.619, 4.675, 2.296], [-4.858, -0.935, 2.296], [-6.478, 1.87, 2.296], [-1.619, -0.935, 2.296], [-3.239, 1.87, 2.296], [-4.858, 4.675, 2.296], [-4.858, -2.805, 2.929], [-6.478, 0.0, 2.929], [-3.239, 0.0, 2.929], [-4.858, 2.805, 2.929], [0.0, 0.0, 2.929], [-1.619, 2.805, 2.929], [-3.239, 5.61, 2.929], [-4.912, -2.822, 5.06], [-6.482, -0.067, 4.897], [-3.26, -0.041, 4.897], [-4.902, 2.797, 4.876], [0.006, -0.016, 4.894], [-1.633, 2.719, 4.903], [-3.276, 5.552, 4.957], [-6.56, -3.809, 5.658], [-1.626, 4.575, 5.496], [-4.854, -0.914, 5.58], [-6.47, 1.801, 5.547], [-1.621, -0.957, 5.45], [-3.274, 1.87, 5.642], [-4.899, 4.61, 5.616], [-7.612, 2.436, 7.637], [-4.768, 2.27, 7.686], [-2.908, 0.505, 7.732], [-3.209, 5.631, 7.812], [-5.036, -2.732, 7.792], [-2.398, 2.858, 8.426], [-6.622, 0.262, 7.801], [-4.949, -0.829, 7.798], [-4.936, 4.782, 7.741], [-1.505, -0.887, 7.486], [-1.614, 4.56, 7.495], [-6.368, -4.079, 7.78], [-7.574, 1.147, 9.463], [-0.756, 0.32, 10.386], [-4.604, -0.126, 10.395], [-5.085, 3.957, 10.389], [-1.63, 5.007, 11.008], [-1.141, 2.622, 11.512], [-4.115, -2.321, 11.199], [-2.702, 0.07, 11.561], [-4.773, 1.908, 11.522], [-6.971, 3.582, 11.557], [-3.532, 4.415, 12.146], [-6.186, -0.477, 12.168], [-2.109, 7.085, 12.295], [-5.774, -2.946, 12.849], [-2.889, 2.006, 12.919], [-2.606, -1.762, 13.216], [-6.433, 1.864, 13.29], [-0.763, 0.046, 13.832], [-4.28, 4.085, 13.88], [-5.509, -0.574, 13.928], [-6.251, -4.44, 15.645], [-2.171, 0.697, 15.652], [-5.507, 4.419, 15.748], [-3.894, 2.576, 15.702], [-3.02, 4.909, 15.712], [-5.351, -2.087, 15.732], [-7.023, -0.23, 15.738], [-4.528, 0.255, 15.762], [-2.18, 7.219, 15.787], [-5.232, -3.514, 17.701], [-1.934, 5.805, 17.713], [-3.477, 1.209, 17.697], [-1.38, 3.056, 17.299], [-2.988, -1.639, 17.432], [-6.242, 2.097, 17.441], [-4.059, 3.968, 17.737], [-5.686, -0.709, 17.742], [-0.84, 0.297, 17.733], [-5.414, -2.107, 19.681], [-2.188, 7.246, 19.65], [-3.809, 2.569, 19.683], [-6.239, -4.439, 19.694], [-3.006, 4.911, 19.685], [-4.601, 0.24, 19.656], [-5.44, 4.44, 19.654], [-7.043, -0.234, 19.669], [-2.188, 0.7, 19.687], [-1.38, 3.044, 21.011], [-2.998, -1.641, 21.045], [-6.242, 2.097, 21.025], [-5.162, -3.518, 21.836], [-1.921, 5.848, 21.826], [-3.549, 1.166, 21.835], [-4.082, 3.966, 22.596], [-5.703, -0.709, 22.594], [-0.853, 0.238, 22.6], [-6.509, -3.052, 24.004], [-3.269, 6.308, 24.0], [-4.911, 1.635, 23.988], [-4.092, -2.591, 23.984], [-7.324, 1.174, 23.969], [-2.484, 2.098, 23.988], [-6.521, 3.492, 23.973], [-1.652, 4.452, 23.978], [-3.287, -0.232, 23.985], [-1.403, 3.057, 25.92], [-3.028, -1.65, 25.931], [-6.269, 2.103, 25.994], [-4.078, 3.969, 26.139], [-5.702, -0.717, 26.136], [-0.862, 0.232, 26.143], [-5.106, -3.625, 25.987], [-1.836, 5.912, 25.984], [-3.632, 1.166, 25.979]]}}], "notes_on_the_results": {"notes": ["in cell 1 one or more of the contact's atoms have at least four O neighbours, as in their oxide, which the mixed layer's thickness can miss; the barrier is that of this reacted interface", "in cell 1 the two interfaces together hold much more O than the semiconductor's formula gives, as the search could add and remove atoms; a real contact with less O to draw on could have another barrier", "at electron barriers under 0.37 eV the Fermi level is inside r²SCAN's own conduction band, whose electrons may hold the barrier up", "in its cell the two crystals have mixed, so the interface isn't abrupt: the barrier there is that of the mixed layer found, and not of the contact's own crystal and face, and the interface energy includes the heat of that reaction, as far as this thin cell and short search let it go", "the search could add or remove atoms at the chemical potentials given, as if from a reservoir, and the interface energy includes what that gained; had the two crystals been their only source, with pure elements left over, the same cells would give −1.20 J/m², or less if those elements reacted in turn"]}, "run_times": ["structure search with the learned potential PET-MAD (196 atoms): 1,318 s on 16 vCPUs (AMD EPYC).", "r²SCAN relaxation in our DFT code (196 atoms): 778 s on 16 vCPUs (AMD EPYC).", "r²SCAN single point in our DFT code (196 atoms): 700 s on 60 vCPUs (AMD EPYC)."]}